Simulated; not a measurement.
{"step": "Si–Si + HF → Si–F + H–Si", "site": "a vacancy of O", "place": "3.1 Å into the amorphous SiO₂ from interface 1, the Si face, (0001), of 4H-SiC under SiO₂", "stack": "SiO₂ on the polar faces of 4H-SiC", "series": ["the reactions of one O vacancy (at O278, a vacancy of O) in a stack of SiO₂ on the polar faces of 4H-SiC, by the reagent", "the step Si–Si + HF → Si–F + H–Si, at the O vacancy of amorphous SiO₂ in a stack of SiO₂ on the polar faces of 4H-SiC, by its depth at interface 1, the Si face, (0001), of 4H-SiC under SiO₂"], "model": "The clean cell has 282 atoms and is 11.1 × 11.1 Å in the plane. It repeats 15 Å of 4H-SiC and 11 Å of amorphous SiO₂, with no vacuum. In the plane the 4H-SiC has r²SCAN's lattice constant (a = 3.078 Å). The film is one small, fully bonded network of about 2.2 g/cm³, which stands in for the glass. Interface 1 has 11 Si–O bonds to the film, with one C adatom on three Si. Interface 2 has eight C–Si and three C–O bonds to the film. The cell is one of 48 networks that were annealed by switching bonds under a model of springs, with eight H atoms on chosen sorts of site. The learned potential PET-MAD relaxed the lowest, and r²SCAN chose among eight for a low energy, a clean gap, a small field in the channel and a usual density. The cell was aged until 47 anneals and pushes with PET-MAD proposed nothing that r²SCAN put 0.01 eV lower. r²SCAN then relaxed its atoms and its period. A real interface has many local structures, and this is only one.", "method": "Plane-wave PAW DFT in our DFT code, with waves that fade out about a cutoff of 510 eV and end at 561, the one k-point (¼, ¼, ¼) and 0.01 eV of Gaussian smearing. A model of springs sketched routes for this step, with its possible partners and the sides from which they meet. PET-MAD and another learned potential followed those, and proposed 4 routes. The meta-GGA r²SCAN took a single point at each one's top, and relaxed the ends of each, with all atoms free in a fixed lattice. It ran a climbing-image nudged elastic band of five inner images on 3 of them, and the one with about the lowest top is given, with a preference for the named bonds and for low ends. The screened hybrid HSE06 then relaxed that route's ends and band again. The values in the double range-separated hybrid HISS are single points on HSE06's structures. The values in r²SCAN+rVV10 and the GGA RPBE are single points on r²SCAN's structures. The periodic images of each stage's fitted dipole are removed by this study's own model of layered dielectrics. Every functional's start, top and end were solved with a search for lower electronic states. This is one step at one site of one model, and another mechanism can be lower. The energies have no vibrations, tunnelling or temperature.", "known_errors": "Against 10 measured activation energies of H₂'s reaction with dangling bonds and of the H's loss, with zero-point terms, HSE06 was 0.35 eV off on average (16% of their size). That missed our marks, but beat predicting no change between like cases. The others' mean misses were: HISS 0.36 eV (17%), r²SCAN 0.39 eV (18%). At the Si and Ge of a channel, its barriers counted from H₂ in the gas were on average 0.33 eV too low (21%), and its energies to free an H atom 0.48 eV too high (18%). Some of the measured barriers count from H₂ dissolved in the oxide, which could move that first error by 0.1 eV (6%) either way. Those are all in Si, SiGe, SiC or SiO₂, and no other material's, passivant's or step's energy was checked. In 162 cases drawn at random, a wider search from another seed found a top over 0.1 eV lower in r²SCAN for 11, by up to 1.05 eV (65% of its barrier). In 124 cases, VASP's r²SCAN barrier on the same structures differed by 0.01 eV on average (0.9%). A site alone was relaxed once from the clean stack's structure, with no search for lower forms. ", "conventions": "The reaction energy is the end's less the start's. Each is this route's own local minimum, with the reactants or the products side by side, and their lowest form can lie well under it. Atoms keep their numbers in the clean stack, but for added ones and the site's own H, which follow those, and z runs across the layers. Each near atom is given in one periodic image, so a bond may cross the cell's edge. An IAO charge is an atom's charge in our DFT code's intrinsic atomic orbitals.", "bonds_in_HSE06": {"broken": ["Si200–Si215", "F283–H284"], "formed": ["Si200–F283", "Si215–H284"]}, "barrier_eV": {"HSE06": 0.65, "HISS": 0.73, "r²SCAN": 0.57, "r²SCAN+rVV10": 0.57, "RPBE": 0.53}, "reverse_barrier_eV": {"HSE06": 2.42, "HISS": 2.64, "r²SCAN": 2.45, "r²SCAN+rVV10": 2.43, "RPBE": 2.28}, "reaction_energy_eV": {"HSE06": -1.77, "HISS": -1.91, "r²SCAN": -1.89, "r²SCAN+rVV10": -1.86, "RPBE": -1.75}, "eV over the neutral site alone and HF in the gas": {"start": {"HSE06": 0.46, "HISS": 0.41, "r²SCAN": 0.24, "r²SCAN+rVV10": 0.06, "RPBE": 0.89}, "top": {"HSE06": 1.11, "HISS": 1.14, "r²SCAN": 0.81, "r²SCAN+rVV10": 0.63, "RPBE": 1.42}, "end": {"HSE06": -1.32, "HISS": -1.5, "r²SCAN": -1.65, "r²SCAN+rVV10": -1.8, "RPBE": -0.86}}, "agreement_of_the_functionals": {"spread_of_the_barrier": "0.20 eV, or 31% of HSE06's barrier", "all_give_the_reaction_energy_one_sign": true}, "paths": {"HSE06": {"distance_along_it_angstrom": [0.0, 1.56, 2.79, 4.08, 5.6, 7.04, 8.58], "uncorrected_energy_eV": [0.0, 0.23, 0.66, -0.52, -0.99, -1.51, -1.77], "lengths_angstrom": {"Si200–Si215": [2.43, 2.42, 2.71, 3.14, 3.4, 3.81, 3.57], "Si200–F283": [2.56, 2.67, 2.68, 2.79, 1.63, 1.59, 1.59], "Si215–H284": [2.89, 2.17, 1.88, 1.62, 1.43, 1.43, 1.45], "F283–H284": [0.98, 1.02, 1.13, 2.18, 1.96, 2.04, 2.22]}}, "r²SCAN": {"distance_along_it_angstrom": [0.0, 1.45, 2.61, 4.02, 5.4, 6.98, 8.53], "uncorrected_energy_eV": [0.0, 0.28, 0.57, -0.7, -0.93, -1.57, -1.89], "lengths_angstrom": {"Si200–Si215": [2.42, 2.42, 2.67, 3.13, 3.27, 3.76, 3.56], "Si200–F283": [2.54, 2.65, 2.68, 2.82, 1.65, 1.59, 1.59], "Si215–H284": [2.89, 2.19, 1.92, 1.62, 1.45, 1.42, 1.45], "F283–H284": [0.99, 1.01, 1.09, 2.22, 1.98, 2.04, 2.24]}}}, "hydrogen's_vibrations_in_r²SCAN": {"moving_atoms_with_all_others_held": ["H284"], "harmonic_modes_per_cm": {"start": [869, 1143, 2573], "top": [753, 1043, 1385], "end": [772, 1066, 2370]}, "note": "The top's unstable mode needs atoms that are held here, so it isn't among these, and the top's zero-point term keeps a mode too many.", "zero_point_energy_to_add_eV": {"barrier": {"H": -0.087, "D": -0.062}, "reverse_barrier": {"H": -0.064, "D": -0.045}, "reaction_energy": {"H": -0.023, "D": -0.017}}}, "rates": {"about": "Estimates as (kT/h) exp(−barrier/kT), with any zero-point term above, and with no entropy or tunnelling. They are for atoms that already lie as at that end, so the supply of a reactant isn't in them. A barrier under 0.15 eV has none, nor has a path with no top between its ends, or an end that is held or that lies over a dip. The isotope ratio is from the harmonic partition functions of the modes above. An error of 0.1 eV is a factor of 18 at 125 °C, and of 6 at 400 °C.", "forward at 125 °C": {"log10_per_second": {"HSE06": 5.8, "HISS": 4.8, "r²SCAN": 6.8, "r²SCAN+rVV10": 6.8, "RPBE": 7.3}, "spread_in_decades": 2.5, "rate_over_that_with_D_for_every_moving_H": 2.0}, "forward at 400 °C": {"log10_per_second": {"HSE06": 8.9, "HISS": 8.3, "r²SCAN": 9.5, "r²SCAN+rVV10": 9.5, "RPBE": 9.8}, "spread_in_decades": 1.5, "rate_over_that_with_D_for_every_moving_H": 1.4}, "reverse at 125 °C": {"log10_per_second": {"HSE06": -16.9, "HISS": -19.7, "r²SCAN": -17.3, "r²SCAN+rVV10": -17.0, "RPBE": -15.1}, "spread_in_decades": 4.6, "rate_over_that_with_D_for_every_moving_H": 1.7}, "reverse at 400 °C": {"log10_per_second": {"HSE06": -4.5, "HISS": -6.1, "r²SCAN": -4.7, "r²SCAN+rVV10": -4.6, "RPBE": -3.4}, "spread_in_decades": 2.7, "rate_over_that_with_D_for_every_moving_H": 1.3}}, "electrons_in_HSE06": {"gap of 4H-SiC, eV": 3.13, "start": {"iao_charges": {"F283": -0.46, "H284": 0.44, "Si215": 1.38, "Si200": 1.36}, "localised orbitals over the valence edge of 4H-SiC": [{"eV": -1.32, "spin": "both", "filling": 1.0, "largest_shares": {"Si215": 0.14, "Si200": 0.14, "O232": 0.06, "O190": 0.06}}]}, "top": {"iao_charges": {"F283": -0.48, "H284": 0.23, "Si215": 1.49, "Si200": 1.49}}, "end": {"iao_charges": {"F283": -0.54, "H284": -0.2, "Si215": 1.58, "Si200": 1.86}}}, "ends_in_HSE06": {"start": [{"atom": "F283", "bonds_angstrom": {"H284": 0.982}}, {"atom": "H284", "bonds_angstrom": {"F283": 0.982}}, {"atom": "Si215", "bonds_angstrom": {"O253": 1.634, "O232": 1.638, "O250": 1.642, "Si200": 2.429}, "bond_angles_degrees": [102.3, 102.6, 107.6, 107.9, 111.3, 124.7]}, {"atom": "Si200", "bonds_angstrom": {"O227": 1.627, "O190": 1.632, "O244": 1.658, "Si215": 2.429}, "bond_angles_degrees": [95.4, 101.5, 107.6, 110.2, 115.0, 124.0]}], "end": [{"atom": "F283", "bonds_angstrom": {"Si200": 1.589}}, {"atom": "H284", "bonds_angstrom": {"Si215": 1.45}}, {"atom": "Si215", "bonds_angstrom": {"H284": 1.45, "O253": 1.607, "O250": 1.618, "O232": 1.634}, "bond_angles_degrees": [100.1, 108.8, 108.8, 110.5, 110.6, 117.6]}, {"atom": "Si200", "bonds_angstrom": {"O190": 1.586, "F283": 1.589, "O244": 1.616, "O227": 1.619}, "bond_angles_degrees": [100.2, 107.0, 110.2, 111.5, 113.4, 114.5]}]}, "near_atoms_in_HSE06_angstrom": {"start": {"H284": [1.16, -0.89, -0.68], "F283": [0.91, 0.06, -0.73], "Si200": [0.44, 0.19, 1.78], "Si215": [-1.39, -0.94, 0.66], "O253": [-1.5, -1.17, -0.95], "O190": [1.91, -0.48, 1.54], "H191": [2.51, -0.04, 0.94], "O244": [0.64, 1.83, 1.82], "Si175": [0.64, 1.14, -2.73], "O234": [1.43, -2.31, -1.07], "O232": [-2.79, -0.24, 1.15], "O250": [-1.26, -2.47, 1.24], "H182": [0.98, 2.75, -0.43], "O230": [-2.22, 1.89, -1.02], "O227": [0.08, -0.36, 3.27], "C181": [0.98, 2.71, -1.51], "Si169": [-1.54, -1.28, -2.58], "C157": [-1.11, 0.44, -3.23], "Si180": [1.43, -2.07, -2.76], "C159": [1.85, -0.3, -3.24], "O279": [3.76, -0.1, -0.98], "O224": [-1.57, 3.54, 1.08], "Si205": [-2.61, 3.17, -0.09], "Si194": [1.17, -3.86, -0.5], "Si199": [-3.25, 0.46, 2.54], "O274": [-2.4, 1.77, 2.87], "Si203": [0.79, 3.17, 2.76], "O229": [1.4, -3.97, 1.06], "Si218": [-1.77, -3.79, 2.03], "O272": [-2.89, -0.59, 3.7], "Si192": [0.81, -0.7, 4.66]}, "top, those over 0.1 Å from the start": {"H284": [0.0, 0.0, 0.0], "F283": [0.6, 0.21, -0.93], "Si200": [0.63, 0.24, 1.75], "Si215": [-1.46, -1.02, 0.6], "O253": [-1.63, -1.27, -0.98], "O190": [2.03, -0.39, 1.33], "H191": [2.45, -0.16, 0.48], "H182": [1.0, 2.88, -0.42], "O227": [0.2, -0.44, 3.15]}, "end, those over 0.1 Å from the start": {"H284": [-0.39, -1.28, 1.19], "F283": [-0.22, 0.88, 0.74], "Si200": [0.99, 0.7, 1.75], "Si215": [-1.71, -1.33, 0.58], "O253": [-1.58, -1.29, -1.02], "O190": [2.13, -0.22, 1.15], "H191": [2.59, -0.01, 0.32], "O244": [1.44, 2.24, 1.95], "O232": [-2.81, -0.22, 1.05], "O250": [-2.17, -2.82, 1.03], "O227": [0.47, -0.02, 3.11], "O224": [-1.5, 3.46, 1.05], "O274": [-2.27, 1.67, 2.86], "Si203": [1.09, 3.46, 2.95], "O229": [1.33, -3.83, 1.07], "Si218": [-2.07, -4.06, 2.05], "O272": [-2.75, -0.77, 3.51], "Si192": [0.9, -0.44, 4.62]}}, "other_routes_in_r²SCAN": ["Its top lies 0.00 eV over the given one's, and in it Si175–F283 also breaks and O253–H284 also breaks.", "Its top lies 0.00 eV over the given one's."], "run_times": ["r²SCAN relaxation in our DFT code (282 atoms): 48 s on 16 vCPUs (AMD EPYC).", "r²SCAN single point with a search for lower states in our DFT code, 5 runs (281 to 283 atoms): 100 to 293 s each on 16 vCPUs (AMD EPYC, Intel Xeon, Intel Xeon 6975P-C).", "sketches of the reaction's routes from a model of springs: 4 s on 2 vCPUs (AMD EPYC).", "searches for saddles and their ends with a learned potential, and not DFT (283 atoms): 36 s on one shared H100.", "r²SCAN single point in our DFT code, 4 runs (283 atoms): 33 to 81 s each on 16 vCPUs (AMD EPYC 9R45, Intel Xeon, Intel Xeon 6975P-C).", "r²SCAN relaxation of a reaction's end in our DFT code, 9 runs (281 to 283 atoms): 84 to 200 s each on 16 vCPUs (AMD EPYC 9755, Intel Xeon, Intel Xeon 6975P-C).", "search of the reaction's routes with the learned potential PET-MAD (283 atoms): 1,180 s on 16 vCPUs (AMD EPYC).", "r²SCAN elastic band in our DFT code, 3 runs (283 atoms): 1,624 to 3,692 s each on 16 vCPUs (Intel Xeon).", "HSE06 relaxation in our DFT code (282 atoms): 221 s on 16 vCPUs (AMD EPYC).", "HSE06 single point with a search for lower states in our DFT code (282 atoms): 29 s on one H200.", "HSE06 relaxation of a reaction's end in our DFT code (283 atoms): 373 s on 16 vCPUs (AMD EPYC 9755).", "HSE06 relaxation of a reaction's end in our DFT code, 2 runs (281 to 283 atoms): 13 to 15 s each on one H100.", "HSE06 elastic band in our DFT code (283 atoms): 4,454 s on 32 vCPUs (AMD EPYC).", "HSE06 single point with a search for lower states in our DFT code, 4 runs (281 to 283 atoms): 30 to 31 s each on one H100.", "HISS single point with a search for lower states in our DFT code, 4 runs (281 to 283 atoms): 46 to 47 s each on one H100.", "HISS single point with a search for lower states in our DFT code (282 atoms): 53 s on one H200.", "RPBE single point with a search for lower states in our DFT code, 5 runs (281 to 283 atoms): 92 to 225 s each on 16 vCPUs (AMD EPYC, Intel Xeon).", "r²SCAN+rVV10 single point with a search for lower states in our DFT code, 5 runs (281 to 283 atoms): 80 to 288 s each on 16 vCPUs (AMD EPYC, Intel Xeon).", "r²SCAN displacements of hydrogen in our DFT code, 3 runs (283 atoms): 129 to 283 s each on 16 vCPUs (AMD EPYC, Intel Xeon)."]}